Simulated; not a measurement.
{"formula": "Sc2Zr2SbAs", "space_group": "I4mm", "property": "Bader charges", "method": {"name": "r²SCAN, with Bader's analysis of the density", "program": "our DFT code", "known_error": "In our tests on over 100 crystals, our DFT code's and VASP's mean charges of an element differed by 0.01 e in the median, and by about 0.3 e at most, in perchlorates, where our DFT code's match a calculation with all the electrons."}, "notes": ["A Bader charge is not an oxidation state: in a salt it's usually smaller, and in an alloy it also counts how the atoms share the space.", "Our own script averages the atoms' charges, and gives any maximum of the density on a bond between two like atoms of a non-metal or metalloid to those atoms.", "Electrons between the atoms, as in an electride, count as an atom's unless the density has a maximum there.", "The values leave out spin–orbit coupling."], "structure": {"cell": {"a": 4.063, "c": 15.611}, "sites": [["Sc", "2a", 0, 0, 0], ["Sc", "2a", 0, 0, 0.3547], ["Zr", "4b", 0, 0.5, 0.1682], ["Sb", "2a", 0, 0, 0.8141], ["As", "2a", 0, 0, 0.5331]], "relaxed_in": "r²SCAN", "starting_structure": "a calculated one from the Open Quantum Materials Database"}, "values": {"mean_charges_e": {"Sc": 1.45, "Zr": 0.54, "Sb": -1.99, "As": -1.98}, "mean_basin_volumes_Å3": {"Sc": 12.8, "Zr": 18.9, "Sb": 35.2, "As": 30.2}}, "ground_state": {"method": "r²SCAN", "program": "our DFT code", "energy_above_hull_meV_per_atom": 61, "magnetic_order": "none"}, "run_times": {"this_property": ["Our DFT code, r²SCAN single point with Bader charges (6 atoms, 800 k-points): 41 s on 4 vCPUs (Intel Xeon)."]}}